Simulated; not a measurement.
{"series": "XPS lines: CH₃, at the dangling bond that H102 leaves in a stack of HfO₂/SiO₂ on Si(001), and in stacks of the same bonding, by the channel's share of Ge", "what_changes": "the channel's share of Ge. The atom with the hole differs too, as each member says", "about": "These values are gathered from the members' own records, and the series may have further members that aren't given here. A pair of members is compared in the methods that have both. The methods disagree on it if two put it in opposite orders, each by more than any stated margin, and it's otherwise too close to tell if one is within that margin. Signs are counted likewise. A percentage is null where the mean size is within the margin. Agreement between methods doesn't show that they're right.", "quantities": [{"quantity": "the added atom's C 1s binding energy from the valence edge of the first layer, in eV, with the defect in charge 0", "methods_and_checks": [{"for": ["0%: a dangling bond on Si, backed by two Si and one O, with CH₃ (built at H102), 0.2 Å into the amorphous SiO₂ from interface 1: C290, added, with bonds to three H and one Si"], "about": "XPS binding energies by ΔSCF in VASP 6.6.1, with plane waves to 420 eV and PAW potentials, in the screened hybrid HSE06, the meta-GGA r²SCAN and the GGA PBEsol, each self-consistent. A binding energy is the total energy with one core electron taken from one atom, less the ground state's, with the atoms held. The valence electrons relax about the hole. The hole is spherical and has no spin, and the other core electrons are frozen, so there are no multiplets, spin–orbit splittings, satellites or widths. The structures were relaxed beforehand in our DFT code's HSE06. The runs have the one k-point (¼, ¼, ¼). The electron leaves the cell, and the hole's periodic images are removed by this study's own solution of Komsa and Pasquarello's model, with the layers' calculated optical permittivities. That leaves a lone hole at its nearest interface, with the thick layer on each side going on for ever, and with any layer of under 8.5 Å between them as it is. No layer has free carriers. The defect has the lowest form that a search found near its site, from starts that were built by rule or proposed by learned potentials. It's named as it was built, and its bonds show what it became. Only a few of the added and near atoms have a hole. Most near ones were picked for a bond to an added atom or for the largest change of their potential in our DFT code, so they aren't typical. Each charge has the spin that a search for lower electronic states found in our DFT code, and keeps it with the hole. Of the charges that stayed at the defect, those given are up to three that HSE06 has lowest as the Fermi level crosses the gap of Si, with the one at its top, and the neutral one of a bare O vacancy. None under −4 was tried, and those over +4 only for some impurities and added protons. The defect's own images are removed by that model too, with static permittivities, and its cell is lined up with the clean stack at the far atoms. Each binding energy is calculated as a difference from the same line in a gas, and put on an absolute scale by the measured C 1s at 290.91 eV in CH₄ (as given in Huang, J. Chem. Theory Comput., 20, 7990, 2024). A shift uses no measured value. The valence edge of Si is its bulk's, at the layer's middle in the clean stack, in each functional's own bands, and a crystal's includes spin–orbit coupling. Its distance from this cell's last filled level is our DFT code's, with r²SCAN's for PBEsol. A measurement from the Fermi level is higher by that level's height over the edge. Against measurements, this study's HSE06 values (r²SCAN's at metals) were off on average by 0.32 eV (28.4%) in 55 shifts of atoms at interfaces or defects (with the right sign in 50 of the 51 of 0.3 eV or more), 0.33 eV (12.1%) in 16 shifts between layers (with the right sign in 16 of the 16 of 0.3 eV or more) and 0.42 eV (42% of a typical shift of 1 eV) in 38 lines counted from another element's or from a metal's Fermi level. Our marks are 25% with nine right signs in ten for each of the first two groups, and 0.5 eV for the third. By those, the first misses. Without GeO₂'s values, whose miss led us to change Ge's PAW file, the first group was 0.29 eV (26.6%) off, and the first misses. 49 more measured values have no calculated one. A measured peak's assignment to a bonding is itself often inferred, and some were measured on another shell, as Ga's and Ge's 3d. As a test of the frozen core, HSE06's shifts between gas molecules were set against all-electron ΔSCF in PySCF: C 1s was, on average over 6 shifts, 0.09 eV (2%) off, mostly too large. Each value is one atom's, in one small model, and atoms of one bonding differ by a few tenths of an eV in a glass. The core is frozen but for the hole."}, {"for": ["25%: a dangling bond on Si, backed by one Ge, one O and one Si, with CH₃ (built at H102), 0.2 Å into the amorphous SiO₂ from interface 1: C290, added, with bonds to three H and one Si"], "about": "XPS binding energies by ΔSCF in VASP 6.6.1, with plane waves to 420 eV and PAW potentials, in the screened hybrid HSE06, the meta-GGA r²SCAN and the GGA PBEsol, each self-consistent. A binding energy is the total energy with one core electron taken from one atom, less the ground state's, with the atoms held. The valence electrons relax about the hole. The hole is spherical and has no spin, and the other core electrons are frozen, so there are no multiplets, spin–orbit splittings, satellites or widths. The structures were relaxed beforehand in our DFT code's HSE06. The runs have the one k-point (¼, ¼, ¼). The electron leaves the cell, and the hole's periodic images are removed by this study's own solution of Komsa and Pasquarello's model, with the layers' calculated optical permittivities. That leaves a lone hole at its nearest interface, with the thick layer on each side going on for ever, and with any layer of under 8.5 Å between them as it is. No layer has free carriers. The defect has the lowest form that a search found near its site, from starts that were built by rule or proposed by learned potentials. It's named as it was built, and its bonds show what it became. Only a few of the added and near atoms have a hole. Most near ones were picked for a bond to an added atom or for the largest change of their potential in our DFT code, so they aren't typical. Each charge has the spin that a search for lower electronic states found in our DFT code, and keeps it with the hole. Of the charges that stayed at the defect, those given are up to three that HSE06 has lowest as the Fermi level crosses the gap of Si₀.₇₅Ge₀.₂₅, with the one at its top, and the neutral one of a bare O vacancy. None under −4 was tried, and those over +4 only for some impurities and added protons. The defect's own images are removed by that model too, with static permittivities, and its cell is lined up with the clean stack at the far atoms. Each binding energy is calculated as a difference from the same line in a gas, and put on an absolute scale by the measured C 1s at 290.91 eV in CH₄ (as given in Huang, J. Chem. Theory Comput., 20, 7990, 2024). A shift uses no measured value. The valence edge of Si₀.₇₅Ge₀.₂₅ is its bulk's, at the layer's middle in the clean stack, in each functional's own bands, and a crystal's includes spin–orbit coupling. Its distance from this cell's last filled level is our DFT code's, with r²SCAN's for PBEsol. A measurement from the Fermi level is higher by that level's height over the edge. Against measurements, this study's HSE06 values (r²SCAN's at metals) were off on average by 0.32 eV (28.4%) in 55 shifts of atoms at interfaces or defects (with the right sign in 50 of the 51 of 0.3 eV or more), 0.33 eV (12.1%) in 16 shifts between layers (with the right sign in 16 of the 16 of 0.3 eV or more) and 0.42 eV (42% of a typical shift of 1 eV) in 38 lines counted from another element's or from a metal's Fermi level. Our marks are 25% with nine right signs in ten for each of the first two groups, and 0.5 eV for the third. By those, the first misses. Without GeO₂'s values, whose miss led us to change Ge's PAW file, the first group was 0.29 eV (26.6%) off, and the first misses. 49 more measured values have no calculated one. A measured peak's assignment to a bonding is itself often inferred, and some were measured on another shell, as Ga's and Ge's 3d. As a test of the frozen core, HSE06's shifts between gas molecules were set against all-electron ΔSCF in PySCF: C 1s was, on average over 6 shifts, 0.09 eV (2%) off, mostly too large. Each value is one atom's, in one small model, and atoms of one bonding differ by a few tenths of an eV in a glass. The core is frozen but for the hole."}], "members": [{"member": "0%: a dangling bond on Si, backed by two Si and one O, with CH₃ (built at H102), 0.2 Å into the amorphous SiO₂ from interface 1: C290, added, with bonds to three H and one Si", "HSE06": 283.04, "r²SCAN": 283.28, "PBEsol": 283.45}, {"member": "25%: a dangling bond on Si, backed by one Ge, one O and one Si, with CH₃ (built at H102), 0.2 Å into the amorphous SiO₂ from interface 1: C290, added, with bonds to three H and one Si", "HSE06": 283.29, "r²SCAN": 283.52, "PBEsol": 283.66}], "agreement": {"margin": 0.1, "all methods": {"on_each_member's_sign": {"agree": 2, "disagree": 0}, "on_each_pair's_order": {"agree": 1, "disagree": 0}}, "r²SCAN against HSE06": {"on_each_member's_sign": {"agree": 2, "disagree": 0}, "on_each_pair's_order": {"agree": 1, "disagree": 0}, "mean_difference": 0.235, "mean_absolute_difference_as_percent_of_the_mean_size": 0.1, "mean_absolute_difference_in_changes_between_members_as_percent_of_their_mean_size": 4.0}, "PBEsol against HSE06": {"on_each_member's_sign": {"agree": 2, "disagree": 0}, "on_each_pair's_order": {"agree": 1, "disagree": 0}, "mean_difference": 0.39, "mean_absolute_difference_as_percent_of_the_mean_size": 0.1, "mean_absolute_difference_in_changes_between_members_as_percent_of_their_mean_size": 16.0}}}, {"quantity": "the change that the defect makes in an atom's O 1s binding energy, in eV, with the defect in charge 0", "methods_and_checks": [{"for": ["0%: a dangling bond on Si, backed by two Si and one O, with CH₃ (built at H102), 0.2 Å into the amorphous SiO₂ from interface 1: O205, 3.4 Å from the defect's centre, with bonds to two Si"], "about": "XPS binding energies by ΔSCF in VASP 6.6.1, with plane waves to 420 eV and PAW potentials, in the screened hybrid HSE06, the meta-GGA r²SCAN and the GGA PBEsol, each self-consistent. A binding energy is the total energy with one core electron taken from one atom, less the ground state's, with the atoms held. The valence electrons relax about the hole. The hole is spherical and has no spin, and the other core electrons are frozen, so there are no multiplets, spin–orbit splittings, satellites or widths. The structures were relaxed beforehand in our DFT code's HSE06. The runs have the one k-point (¼, ¼, ¼). The electron leaves the cell, and the hole's periodic images are removed by this study's own solution of Komsa and Pasquarello's model, with the layers' calculated optical permittivities. That leaves a lone hole at its nearest interface, with the thick layer on each side going on for ever, and with any layer of under 8.5 Å between them as it is. No layer has free carriers. The defect has the lowest form that a search found near its site, from starts that were built by rule or proposed by learned potentials. It's named as it was built, and its bonds show what it became. Only a few of the added and near atoms have a hole. Most near ones were picked for a bond to an added atom or for the largest change of their potential in our DFT code, so they aren't typical. Each charge has the spin that a search for lower electronic states found in our DFT code, and keeps it with the hole. Of the charges that stayed at the defect, those given are up to three that HSE06 has lowest as the Fermi level crosses the gap of Si, with the one at its top, and the neutral one of a bare O vacancy. None under −4 was tried, and those over +4 only for some impurities and added protons. The defect's own images are removed by that model too, with static permittivities, and its cell is lined up with the clean stack at the far atoms. Each binding energy is calculated as a difference from the same line in a gas, and put on an absolute scale by the measured O 1s at 539.9 eV in H₂O (as given in Huang, J. Chem. Theory Comput., 20, 7990, 2024). A shift uses no measured value. The valence edge of Si is its bulk's, at the layer's middle in the clean stack, in each functional's own bands, and a crystal's includes spin–orbit coupling. Its distance from this cell's last filled level is our DFT code's, with r²SCAN's for PBEsol. A measurement from the Fermi level is higher by that level's height over the edge. Against measurements, this study's HSE06 values (r²SCAN's at metals) were off on average by 0.32 eV (28.4%) in 55 shifts of atoms at interfaces or defects (with the right sign in 50 of the 51 of 0.3 eV or more), 0.33 eV (12.1%) in 16 shifts between layers (with the right sign in 16 of the 16 of 0.3 eV or more) and 0.42 eV (42% of a typical shift of 1 eV) in 38 lines counted from another element's or from a metal's Fermi level. Our marks are 25% with nine right signs in ten for each of the first two groups, and 0.5 eV for the third. By those, the first misses. Without GeO₂'s values, whose miss led us to change Ge's PAW file, the first group was 0.29 eV (26.6%) off, and the first misses. 49 more measured values have no calculated one. A measured peak's assignment to a bonding is itself often inferred, and some were measured on another shell, as Ga's and Ge's 3d. Of the shifts in the first two groups, O's 12 were 0.50 eV (32.1%) off. As a test of the frozen core, HSE06's shifts between gas molecules were set against all-electron ΔSCF in PySCF: O 1s was, on average over 15 shifts, 0.02 eV (1%) off. Each value is one atom's, in one small model, and atoms of one bonding differ by a few tenths of an eV in a glass. The core is frozen but for the hole."}, {"for": ["25%: a dangling bond on Si, backed by one Ge, one O and one Si, with CH₃ (built at H102), 0.2 Å into the amorphous SiO₂ from interface 1: O205, 3.4 Å from the defect's centre, with bonds to two Si"], "about": "XPS binding energies by ΔSCF in VASP 6.6.1, with plane waves to 420 eV and PAW potentials, in the screened hybrid HSE06, the meta-GGA r²SCAN and the GGA PBEsol, each self-consistent. A binding energy is the total energy with one core electron taken from one atom, less the ground state's, with the atoms held. The valence electrons relax about the hole. The hole is spherical and has no spin, and the other core electrons are frozen, so there are no multiplets, spin–orbit splittings, satellites or widths. The structures were relaxed beforehand in our DFT code's HSE06. The runs have the one k-point (¼, ¼, ¼). The electron leaves the cell, and the hole's periodic images are removed by this study's own solution of Komsa and Pasquarello's model, with the layers' calculated optical permittivities. That leaves a lone hole at its nearest interface, with the thick layer on each side going on for ever, and with any layer of under 8.5 Å between them as it is. No layer has free carriers. The defect has the lowest form that a search found near its site, from starts that were built by rule or proposed by learned potentials. It's named as it was built, and its bonds show what it became. Only a few of the added and near atoms have a hole. Most near ones were picked for a bond to an added atom or for the largest change of their potential in our DFT code, so they aren't typical. Each charge has the spin that a search for lower electronic states found in our DFT code, and keeps it with the hole. Of the charges that stayed at the defect, those given are up to three that HSE06 has lowest as the Fermi level crosses the gap of Si₀.₇₅Ge₀.₂₅, with the one at its top, and the neutral one of a bare O vacancy. None under −4 was tried, and those over +4 only for some impurities and added protons. The defect's own images are removed by that model too, with static permittivities, and its cell is lined up with the clean stack at the far atoms. Each binding energy is calculated as a difference from the same line in a gas, and put on an absolute scale by the measured O 1s at 539.9 eV in H₂O (as given in Huang, J. Chem. Theory Comput., 20, 7990, 2024). A shift uses no measured value. The valence edge of Si₀.₇₅Ge₀.₂₅ is its bulk's, at the layer's middle in the clean stack, in each functional's own bands, and a crystal's includes spin–orbit coupling. Its distance from this cell's last filled level is our DFT code's, with r²SCAN's for PBEsol. A measurement from the Fermi level is higher by that level's height over the edge. Against measurements, this study's HSE06 values (r²SCAN's at metals) were off on average by 0.32 eV (28.4%) in 55 shifts of atoms at interfaces or defects (with the right sign in 50 of the 51 of 0.3 eV or more), 0.33 eV (12.1%) in 16 shifts between layers (with the right sign in 16 of the 16 of 0.3 eV or more) and 0.42 eV (42% of a typical shift of 1 eV) in 38 lines counted from another element's or from a metal's Fermi level. Our marks are 25% with nine right signs in ten for each of the first two groups, and 0.5 eV for the third. By those, the first misses. Without GeO₂'s values, whose miss led us to change Ge's PAW file, the first group was 0.29 eV (26.6%) off, and the first misses. 49 more measured values have no calculated one. A measured peak's assignment to a bonding is itself often inferred, and some were measured on another shell, as Ga's and Ge's 3d. Of the shifts in the first two groups, O's 12 were 0.50 eV (32.1%) off. As a test of the frozen core, HSE06's shifts between gas molecules were set against all-electron ΔSCF in PySCF: O 1s was, on average over 15 shifts, 0.02 eV (1%) off. Each value is one atom's, in one small model, and atoms of one bonding differ by a few tenths of an eV in a glass. The core is frozen but for the hole."}], "members": [{"member": "0%: a dangling bond on Si, backed by two Si and one O, with CH₃ (built at H102), 0.2 Å into the amorphous SiO₂ from interface 1: O205, 3.4 Å from the defect's centre, with bonds to two Si", "HSE06": 0.0, "r²SCAN": 0.0, "PBEsol": 0.01}, {"member": "25%: a dangling bond on Si, backed by one Ge, one O and one Si, with CH₃ (built at H102), 0.2 Å into the amorphous SiO₂ from interface 1: O205, 3.4 Å from the defect's centre, with bonds to two Si", "HSE06": 0.0, "r²SCAN": 0.0, "PBEsol": 0.01}], "agreement": {"margin": 0.1, "all methods": {"on_each_member's_sign": {"agree": 0, "disagree": 0, "too_close_to_tell": 2}, "on_each_pair's_order": {"agree": 0, "disagree": 0, "too_close_to_tell": 1}}, "r²SCAN against HSE06": {"on_each_member's_sign": {"agree": 0, "disagree": 0, "too_close_to_tell": 2}, "on_each_pair's_order": {"agree": 0, "disagree": 0, "too_close_to_tell": 1}, "mean_difference": 0.0, "mean_absolute_difference_as_percent_of_the_mean_size": null, "mean_absolute_difference_in_changes_between_members_as_percent_of_their_mean_size": null}, "PBEsol against HSE06": {"on_each_member's_sign": {"agree": 0, "disagree": 0, "too_close_to_tell": 2}, "on_each_pair's_order": {"agree": 0, "disagree": 0, "too_close_to_tell": 1}, "mean_difference": 0.01, "mean_absolute_difference_as_percent_of_the_mean_size": null, "mean_absolute_difference_in_changes_between_members_as_percent_of_their_mean_size": null}}}, {"quantity": "the change that the defect makes in an atom's Si 2p binding energy, in eV, with the defect in charge 0", "methods_and_checks": [{"for": ["0%: a dangling bond on Si, backed by two Si and one O, with CH₃ (built at H102), 0.2 Å into the amorphous SiO₂ from interface 1: Si91, bonded to the added C, with bonds to two Si, one C and one O"], "about": "XPS binding energies by ΔSCF in VASP 6.6.1, with plane waves to 420 eV and PAW potentials, in the screened hybrid HSE06, the meta-GGA r²SCAN and the GGA PBEsol, each self-consistent. A binding energy is the total energy with one core electron taken from one atom, less the ground state's, with the atoms held. The valence electrons relax about the hole. The hole is spherical and has no spin, and the other core electrons are frozen, so there are no multiplets, spin–orbit splittings, satellites or widths. The structures were relaxed beforehand in our DFT code's HSE06. The runs have the one k-point (¼, ¼, ¼). The electron leaves the cell, and the hole's periodic images are removed by this study's own solution of Komsa and Pasquarello's model, with the layers' calculated optical permittivities. That leaves a lone hole at its nearest interface, with the thick layer on each side going on for ever, and with any layer of under 8.5 Å between them as it is. No layer has free carriers. The defect has the lowest form that a search found near its site, from starts that were built by rule or proposed by learned potentials. It's named as it was built, and its bonds show what it became. Only a few of the added and near atoms have a hole. Most near ones were picked for a bond to an added atom or for the largest change of their potential in our DFT code, so they aren't typical. Each charge has the spin that a search for lower electronic states found in our DFT code, and keeps it with the hole. Of the charges that stayed at the defect, those given are up to three that HSE06 has lowest as the Fermi level crosses the gap of Si, with the one at its top, and the neutral one of a bare O vacancy. None under −4 was tried, and those over +4 only for some impurities and added protons. The defect's own images are removed by that model too, with static permittivities, and its cell is lined up with the clean stack at the far atoms. Each binding energy is calculated as a difference from the same line in a gas, and put on an absolute scale by the measured Si 2p at 107.3 eV in SiH₄ (as given in Ozaki, arXiv:1607.05544, 2016). A shift uses no measured value. The valence edge of Si is its bulk's, at the layer's middle in the clean stack, in each functional's own bands, and a crystal's includes spin–orbit coupling. Its distance from this cell's last filled level is our DFT code's, with r²SCAN's for PBEsol. A measurement from the Fermi level is higher by that level's height over the edge. Against measurements, this study's HSE06 values (r²SCAN's at metals) were off on average by 0.32 eV (28.4%) in 55 shifts of atoms at interfaces or defects (with the right sign in 50 of the 51 of 0.3 eV or more), 0.33 eV (12.1%) in 16 shifts between layers (with the right sign in 16 of the 16 of 0.3 eV or more) and 0.42 eV (42% of a typical shift of 1 eV) in 38 lines counted from another element's or from a metal's Fermi level. Our marks are 25% with nine right signs in ten for each of the first two groups, and 0.5 eV for the third. By those, the first misses. Without GeO₂'s values, whose miss led us to change Ge's PAW file, the first group was 0.29 eV (26.6%) off, and the first misses. 49 more measured values have no calculated one. A measured peak's assignment to a bonding is itself often inferred, and some were measured on another shell, as Ga's and Ge's 3d. Of the shifts in the first two groups, Si's 36 were 0.20 eV (10.8%) off. As a test of the frozen core, HSE06's shifts between gas molecules were set against all-electron ΔSCF in PySCF: Si 2p was, on average over 5 shifts, 0.26 eV (12%) too large. Each value is one atom's, in one small model, and atoms of one bonding differ by a few tenths of an eV in a glass. The core is frozen but for the hole."}, {"for": ["25%: a dangling bond on Si, backed by one Ge, one O and one Si, with CH₃ (built at H102), 0.2 Å into the amorphous SiO₂ from interface 1: Si91, bonded to the added C, with bonds to one C, one Ge, one O and one Si"], "about": "XPS binding energies by ΔSCF in VASP 6.6.1, with plane waves to 420 eV and PAW potentials, in the screened hybrid HSE06, the meta-GGA r²SCAN and the GGA PBEsol, each self-consistent. A binding energy is the total energy with one core electron taken from one atom, less the ground state's, with the atoms held. The valence electrons relax about the hole. The hole is spherical and has no spin, and the other core electrons are frozen, so there are no multiplets, spin–orbit splittings, satellites or widths. The structures were relaxed beforehand in our DFT code's HSE06. The runs have the one k-point (¼, ¼, ¼). The electron leaves the cell, and the hole's periodic images are removed by this study's own solution of Komsa and Pasquarello's model, with the layers' calculated optical permittivities. That leaves a lone hole at its nearest interface, with the thick layer on each side going on for ever, and with any layer of under 8.5 Å between them as it is. No layer has free carriers. The defect has the lowest form that a search found near its site, from starts that were built by rule or proposed by learned potentials. It's named as it was built, and its bonds show what it became. Only a few of the added and near atoms have a hole. Most near ones were picked for a bond to an added atom or for the largest change of their potential in our DFT code, so they aren't typical. Each charge has the spin that a search for lower electronic states found in our DFT code, and keeps it with the hole. Of the charges that stayed at the defect, those given are up to three that HSE06 has lowest as the Fermi level crosses the gap of Si₀.₇₅Ge₀.₂₅, with the one at its top, and the neutral one of a bare O vacancy. None under −4 was tried, and those over +4 only for some impurities and added protons. The defect's own images are removed by that model too, with static permittivities, and its cell is lined up with the clean stack at the far atoms. Each binding energy is calculated as a difference from the same line in a gas, and put on an absolute scale by the measured Si 2p at 107.3 eV in SiH₄ (as given in Ozaki, arXiv:1607.05544, 2016). A shift uses no measured value. The valence edge of Si₀.₇₅Ge₀.₂₅ is its bulk's, at the layer's middle in the clean stack, in each functional's own bands, and a crystal's includes spin–orbit coupling. Its distance from this cell's last filled level is our DFT code's, with r²SCAN's for PBEsol. A measurement from the Fermi level is higher by that level's height over the edge. Against measurements, this study's HSE06 values (r²SCAN's at metals) were off on average by 0.32 eV (28.4%) in 55 shifts of atoms at interfaces or defects (with the right sign in 50 of the 51 of 0.3 eV or more), 0.33 eV (12.1%) in 16 shifts between layers (with the right sign in 16 of the 16 of 0.3 eV or more) and 0.42 eV (42% of a typical shift of 1 eV) in 38 lines counted from another element's or from a metal's Fermi level. Our marks are 25% with nine right signs in ten for each of the first two groups, and 0.5 eV for the third. By those, the first misses. Without GeO₂'s values, whose miss led us to change Ge's PAW file, the first group was 0.29 eV (26.6%) off, and the first misses. 49 more measured values have no calculated one. A measured peak's assignment to a bonding is itself often inferred, and some were measured on another shell, as Ga's and Ge's 3d. Of the shifts in the first two groups, Si's 36 were 0.20 eV (10.8%) off. As a test of the frozen core, HSE06's shifts between gas molecules were set against all-electron ΔSCF in PySCF: Si 2p was, on average over 5 shifts, 0.26 eV (12%) too large. Each value is one atom's, in one small model, and atoms of one bonding differ by a few tenths of an eV in a glass. The core is frozen but for the hole."}], "members": [{"member": "0%: a dangling bond on Si, backed by two Si and one O, with CH₃ (built at H102), 0.2 Å into the amorphous SiO₂ from interface 1: Si91, bonded to the added C, with bonds to two Si, one C and one O", "HSE06": -0.07, "r²SCAN": -0.07, "PBEsol": -0.05}, {"member": "25%: a dangling bond on Si, backed by one Ge, one O and one Si, with CH₃ (built at H102), 0.2 Å into the amorphous SiO₂ from interface 1: Si91, bonded to the added C, with bonds to one C, one Ge, one O and one Si", "HSE06": -0.06, "r²SCAN": -0.06, "PBEsol": -0.04}], "agreement": {"margin": 0.1, "all methods": {"on_each_member's_sign": {"agree": 0, "disagree": 0, "too_close_to_tell": 2}, "on_each_pair's_order": {"agree": 0, "disagree": 0, "too_close_to_tell": 1}}, "r²SCAN against HSE06": {"on_each_member's_sign": {"agree": 0, "disagree": 0, "too_close_to_tell": 2}, "on_each_pair's_order": {"agree": 0, "disagree": 0, "too_close_to_tell": 1}, "mean_difference": 0.0, "mean_absolute_difference_as_percent_of_the_mean_size": null, "mean_absolute_difference_in_changes_between_members_as_percent_of_their_mean_size": null}, "PBEsol against HSE06": {"on_each_member's_sign": {"agree": 0, "disagree": 0, "too_close_to_tell": 2}, "on_each_pair's_order": {"agree": 0, "disagree": 0, "too_close_to_tell": 1}, "mean_difference": 0.02, "mean_absolute_difference_as_percent_of_the_mean_size": null, "mean_absolute_difference_in_changes_between_members_as_percent_of_their_mean_size": null}}}]}